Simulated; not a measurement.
{"series": "Ions by the loss of CO from MnBr(CO)ₙ, in the gas", "what_changes": "the number of CO ligands, n", "about": "These values are gathered from the members' own records, and the series may have further members that aren't given here. A pair of members is compared in the methods that have both. The methods disagree on it if two put it in opposite orders, each by more than any stated margin, and it's otherwise too close to tell if one is within that margin. Signs are counted likewise. A percentage is null where the mean size is within the margin. Agreement between methods doesn't show that they're right.", "quantities": [{"quantity": "the threshold at 0 K of dissociative ionisation, in eV", "methods_and_checks": ["A threshold is the least energy that an electron has to bring for the parts at rest, with no barrier or resonance calculated, and a negative one means that the step gives out energy. Single points in PySCF, in a triple-zeta basis with diffuse functions (quadruple zeta for CCSD(T)), on ωB97X-D3(BJ) structures, with a shared spin–orbit shift and, unless the value is vertical, zero-point energy. A member may never have been made. Each ion has the lowest form that any start reached. Other isomers weren't searched for, and may lie lower. The check that follows covers only the members that are marked as within it. On 16 measured thresholds of dissociative ionisation (of halomethanes, three hydrides and three carbonyls), ωB97M-V is off by a mean of 0.25 eV (2.1%), which passes the limit of 3% that was set beforehand, as do its trends."], "members": [{"member": "e⁻ + MnBr(CO) → MnBr⁺ + CO + 2 e⁻", "note": "In the reference determinant of CCSD(T), MnBr(CO) is a mixture of spins (⟨S²⟩ is 6.61, against 6.00 for a pure quintet), which makes CCSD(T) and B2GP-PLYP-D3(BJ) less sure.", "ωB97M-V": 8.27, "PBE0-D3(BJ)": 8.49, "r²SCAN-D4": 8.77, "B2GP-PLYP-D3(BJ)": 8.03, "CCSD(T)": 8.18}, {"member": "e⁻ + MnBr(CO)2 → MnBr(CO)⁺ + CO + 2 e⁻", "note": "In the reference determinant of B2GP-PLYP-D3(BJ), MnBr(CO)2 is a mixture of spins (⟨S²⟩ is 6.58, against 6.00 for a pure quintet), which makes B2GP-PLYP-D3(BJ) less sure.", "ωB97M-V": 7.72, "PBE0-D3(BJ)": 7.98, "r²SCAN-D4": 8.31, "B2GP-PLYP-D3(BJ)": 7.5, "CCSD(T)": 7.58}, {"member": "e⁻ + MnBr(CO)3 → MnBr(CO)2⁺ + CO + 2 e⁻", "note": "ωB97M-V is 0.53 eV from CCSD(T) for this value, so the main value is unsure. CCSD(T) is unsure, since its triples move it by 1.62 eV for this value.", "ωB97M-V": 7.48, "PBE0-D3(BJ)": 7.91, "r²SCAN-D4": 9.13, "B2GP-PLYP-D3(BJ)": 8.44, "CCSD(T)": 8.01}, {"member": "e⁻ + MnBr(CO)4 → MnBr(CO)3⁺ + CO + 2 e⁻", "note": "ωB97M-V lies 0.60 eV outside the other functionals' range for this value, so the main value is unsure. In smaller compounds of transition metals where it did so, CCSD(T) usually lay towards the others.", "ωB97M-V": 7.69, "PBE0-D3(BJ)": 8.3, "r²SCAN-D4": 9.53, "B2GP-PLYP-D3(BJ)": 8.96}, {"member": "e⁻ + MnBr(CO)5 → MnBr(CO)4⁺ + CO + 2 e⁻", "note": "ωB97M-V lies 0.73 eV outside the other functionals' range for this value, so the main value is unsure. In smaller compounds of transition metals where it did so, CCSD(T) usually lay towards the others.", "ωB97M-V": 8.45, "PBE0-D3(BJ)": 9.18, "r²SCAN-D4": 10.52, "B2GP-PLYP-D3(BJ)": 9.95}], "agreement": {"margin": 0.05, "all methods": {"on_each_member's_sign": {"agree": 5, "disagree": 0}, "on_each_pair's_order": {"agree": 6, "disagree": 3, "too_close_to_tell": 1}}, "PBE0-D3(BJ) against ωB97M-V": {"on_each_member's_sign": {"agree": 5, "disagree": 0}, "on_each_pair's_order": {"agree": 9, "disagree": 0, "too_close_to_tell": 1}, "mean_difference": 0.45, "mean_absolute_difference_as_percent_of_the_mean_size": 5.7, "mean_absolute_difference_in_changes_between_members_as_percent_of_their_mean_size": 54.4}, "r²SCAN-D4 against ωB97M-V": {"on_each_member's_sign": {"agree": 5, "disagree": 0}, "on_each_pair's_order": {"agree": 6, "disagree": 3, "too_close_to_tell": 1}, "mean_difference": 1.33, "mean_absolute_difference_as_percent_of_the_mean_size": 16.8, "mean_absolute_difference_in_changes_between_members_as_percent_of_their_mean_size": 174.2}, "B2GP-PLYP-D3(BJ) against ωB97M-V": {"on_each_member's_sign": {"agree": 5, "disagree": 0}, "on_each_pair's_order": {"agree": 6, "disagree": 3, "too_close_to_tell": 1}, "mean_difference": 0.654, "mean_absolute_difference_as_percent_of_the_mean_size": 10.6, "mean_absolute_difference_in_changes_between_members_as_percent_of_their_mean_size": 197.2}, "CCSD(T) against ωB97M-V": {"on_each_member's_sign": {"agree": 3, "disagree": 0}, "on_each_pair's_order": {"agree": 2, "disagree": 1}, "mean_difference": 0.1, "mean_absolute_difference_as_percent_of_the_mean_size": 3.2, "mean_absolute_difference_in_changes_between_members_as_percent_of_their_mean_size": 84.8}}}, {"quantity": "the threshold at 0 K of dissociative attachment, with the electron on what remains, in eV"}]}